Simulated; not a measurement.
{"film": "amorphous Si₃N₄", "guest": "Ni", "method": "Plane-wave PAW DFT in our DFT code, at Γ, in fixed periodic cells with one added atom of the guest. Many starts were proposed by a learned potential, and r²SCAN found every structure here, with a cutoff of 330 eV, coarse grids and a held total spin. Energies are single points at those structures, with a free spin and the program's search for lower electronic states, in r²SCAN, r²SCAN+rVV10 and PBEsol at 570 eV, and in HSE06 and DD-PBE0 at 510 eV. (The cutoffs are smooth, and the program's warnings quote their upper ends, 10% higher.) Another method may prefer another site, spin or path than r²SCAN's. DD-PBE0 is PBE0 with 1/ε∞ of exact exchange, here 0.24. A full shell with a wide gap was tested for a magnetic state only in r²SCAN. There is no spin–orbit coupling, and no thermal or zero-point term. A cell's highest filled and lowest empty Kohn–Sham levels are given where they lie at the guest, shifted for its images, which can put them outside the gap.", "cells": "The film is modelled by 6 periodic cells, with no surface, which were chosen from 32 for a low energy, a wide gap and few dangling bonds. First learned NEP potentials quenched them from the melt at a median rate of about 20 K/ps and a chosen density, with springs against gas molecules, and the learned PET-MAD-S 1.6 annealed those. r²SCAN, in an earlier build of our DFT code, then aged each by keeping whichever of over 100 local disturbances lowered it, and r²SCAN+rVV10 relaxed it to zero stress. This record uses 4 of them.", "check_against_measurements": "We found no measured energy of solution or charge level to check these against. Ten ions' bonds in silica, two silicate glasses and As₂Se₃ were a mean of 3.7% from those in X-ray absorption, and mostly too long, which missed our mark of 3%. The measured ions have compensating charges nearby, which these lack, and six are in a glass of another composition.", "known_errors": "Cells scatter by a median 0.14 eV, and in 10 trials another seed's first search moved the stablest energy by a mean of 0.15 eV (each about 6% of a typical one), and at worst by 0.65 eV. In cells four times as large, 9 energies at charge +1 moved by a mean of 0.02 eV (about 1%), 16 at +2 by 0.10 eV (2%), and 10 at higher charges by 0.25 eV (5%), and at worst by 0.53 eV. About a tenth of charged sites have a potential that is centred away from the guest, and can be further off. VASP's r²SCAN, at the same structures, differed from 21 energies of solution by a mean of 0.04 eV (1.5%). A search twice as hard found a site over 0.1 eV lower for 16 of 81 charges, and ended that much higher for 3. Real films have rarer and deeper sites, and other defects, than a few small cells do, and their density may differ.", "film_alone": {"atoms_in_a_cell": {"N": 64, "Si": 48}, "density_g_per_cm3": 3.08, "r²SCAN_permittivity_at_Γ_as_a_median_of_three_cells": {"static": 8.44, "optical": 4.11}, "gap_at_Γ_eV": {"r²SCAN": 3.44, "r²SCAN+rVV10": 3.4, "PBEsol": 2.91, "HSE06": 4.31, "DD-PBE0": 4.98}, "flaws_summed_over_these_cells": {"N with 4 bonds": 14, "N with 2 bonds": 8, "Si with 5 bonds": 6}}, "definitions": "An energy of solution is that of moving one atom from its own crystal (ferromagnetic fcc Ni, relaxed in each semilocal method on a dense mesh), or from the vacuum, to the lowest site found in a cell. Any electrons go to or from the middle of that method's gap. A real contact sets another Fermi level, and each eV higher adds the charge × 1 eV, so a negative energy needn't mean that the metal dissolves. A charge is the whole cell's, and needn't be the guest's oxidation state. Its images are corrected by Kumagai and Oba's scheme. Charges from −1 to +3 were tried. A learned potential relaxed over 100 starts in a cell, in its voids and its bonds, and at each charge r²SCAN relaxed the lowest few and some others. In cell 1 r²SCAN also started from low sites found there for Cu. In cell 2 r²SCAN also started from low sites found there for Fe. The guest replaces no atom, so a slow reaction with the film could end lower. A charge has values only if r²SCAN leaves no loose electron, hole or spin in the film in at least half of the cells, though the film's own bonds may take up or give a pair of electrons. A level under 0 or over the gap lies in a band. Two of the film's atoms count as bonded up to 0.33 Å over their covalent radii's sum, unless both are Si, Ge, B or P and they share two or more N, O or C neighbours. A bond is listed as broken or made only if their distance also changes by over 0.5 Å, and a metal's contacts with metals, Si or Ge aren't listed.", "stablest_charge_at_mid-gap": {"r²SCAN": "0", "r²SCAN+rVV10": "0", "PBEsol": "0", "HSE06": "+1", "DD-PBE0": "+1"}, "its_mean_energy_of_solution_eV": {"from_its_crystal": {"r²SCAN": 0.99, "r²SCAN+rVV10": 0.92, "PBEsol": 1.07}, "from_the_free_atom": {"r²SCAN": -3.6, "r²SCAN+rVV10": -3.93, "PBEsol": -4.39, "HSE06": -2.92, "DD-PBE0": -2.94}}, "references'_moments_μB": {"the_free_atom": 2.0, "an_atom_of_its_crystal": {"r²SCAN": 0.7, "r²SCAN+rVV10": 0.7, "PBEsol": 0.6}}, "mean_charge_levels_over_the_valence_edge_eV": {"r²SCAN": {"+2/+1": 0.73, "+1/0": 1.4, "0/−1": 2.2}, "r²SCAN+rVV10": {"+2/+1": 0.72, "+1/0": 1.4, "0/−1": 2.2}, "PBEsol": {"+2/+1": 0.27, "+1/0": 1.1, "0/−1": 1.96}, "HSE06": {"+2/+1": 1.41, "+1/0": 2.37, "0/−1": 2.83}, "DD-PBE0": {"+2/+1": 1.73, "+1/0": 2.69, "0/−1": 3.17}}, "methods_agree_on": {"the_stablest_charge": false, "the_sign_from_its_crystal": true, "the_sign_from_the_free_atom": true}, "by_charge": {"−1": {"mean_from_its_crystal_eV": {"r²SCAN": 1.48, "r²SCAN+rVV10": 1.42, "PBEsol": 1.58}, "mean_from_the_free_atom_eV": {"r²SCAN": -3.12, "r²SCAN+rVV10": -3.42, "PBEsol": -3.88, "HSE06": -2.02, "DD-PBE0": -2.06}, "r²SCAN_lowest_sites": {"cell 1": {"from_its_crystal_eV": 1.56, "charge_correction_in_that_eV": 0.14, "film's_bonds_changed": {"broken": {"Si–N": 1}}, "neighbours_Å": "N 2.09, Si 2.14, N 2.21, N 2.52", "guest's_Bader_charge_e": 0.17, "cell's_moment_μB": 1.0, "guest's_Hirshfeld_moment_μB": 0.84, "highest_filled_level": {"over_the_film's_valence_edge_eV": 1.65, "share_on_the_guest": 0.79}, "lowest_empty_level": {"over_the_film's_valence_edge_eV": 3.4, "share_on_the_guest": 0.72}, "atoms_within_3.6_Å_of_the_guest_xyz": "N 1.08 -0.36 1.75; Si -1.75 0.86 -0.88; N 0.75 2.04 0.42; N 0.00 -2.47 0.49; Si 1.55 -1.85 0.97; Si 1.82 1.21 1.56; Si -0.84 2.33 1.27; N 2.43 -1.46 -0.51; Si -0.21 -0.22 2.88; N -1.14 1.19 2.52; N -2.25 2.20 0.32; N 1.82 1.59 -2.10; N -1.33 2.00 -2.13; N -2.70 -1.78 0.61; Si -1.45 -2.59 1.50; Si 1.48 2.85 -0.96; Si -0.29 -3.22 -1.05; N -3.14 -0.19 -1.49; N -1.46 -2.38 -2.07; N -1.19 -1.61 2.86; Si -2.85 -1.89 -1.11; N 3.37 0.72 1.01"}, "cell 2": {"from_its_crystal_eV": 1.46, "charge_correction_in_that_eV": 0.18, "film's_bonds_changed": {"broken": {"Si–N": 2}}, "neighbours_Å": "N 1.92, N 1.99, Si 2.18, Si 2.22, N 2.51, Si 2.79", "guest's_Bader_charge_e": 0.08, "cell's_moment_μB": 1.0, "guest's_Hirshfeld_moment_μB": 0.64, "highest_filled_level": {"over_the_film's_valence_edge_eV": 1.95, "share_on_the_guest": 0.33}, "lowest_empty_level": {"over_the_film's_valence_edge_eV": 3.26, "share_on_the_guest": 0.49}, "atoms_within_3.6_Å_of_the_guest_xyz": "N -1.39 1.22 0.54; N 1.59 1.06 -0.57; Si -1.32 -1.71 -0.31; Si -0.95 -0.05 -2.00; N 0.29 -2.44 -0.52; N 1.40 0.56 2.15; Si 1.28 -1.67 -1.84; Si -1.48 2.41 -0.64; Si 1.41 2.64 -0.08; N -1.36 1.61 -2.19; Si -2.39 0.75 1.75; N 0.37 -0.70 -2.96; N -2.12 -1.35 -1.86; Si 3.08 0.34 -0.79; Si 2.71 -0.52 1.86; Si 1.04 -3.04 0.95; N 2.46 -2.08 1.13; Si 0.18 0.50 3.38; N -0.12 3.42 -0.32; N 0.04 -2.58 2.29; N -1.52 0.39 3.19; N 2.95 -1.21 -1.57"}, "cell 3": {"from_its_crystal_eV": 1.82, "charge_correction_in_that_eV": 0.15, "film's_bonds_changed": {"broken": {"Si–N": 1}}, "neighbours_Å": "N 1.88, N 1.88, Si 2.18, N 2.23", "guest's_Bader_charge_e": 0.08, "cell's_moment_μB": 1.0, "atoms_within_3.6_Å_of_the_guest_xyz": "N -0.27 -1.82 -0.35; N 0.34 1.62 0.90; Si -1.59 0.75 1.29; N 1.55 0.85 -1.36; Si 0.57 2.22 -0.70; Si -1.59 -1.95 0.67; Si 1.71 0.99 1.77; N -2.69 -0.67 0.95; N 1.04 -0.19 2.83; Si 1.01 -2.88 0.02; N 2.96 0.21 0.88; N 1.94 -2.32 1.42; Si 3.20 0.65 -0.78; N -0.85 -2.32 2.28; Si 0.78 -1.88 2.70; N -0.87 2.98 -1.36; N -2.58 2.13 0.85; Si 1.74 0.43 -3.02; N -1.52 1.02 3.03"}, "cell 4": {"from_its_crystal_eV": 1.06, "charge_correction_in_that_eV": 0.09, "film's_bonds_changed": {"broken": {"Si–N": 2}, "made": {"Si–N": 1}}, "neighbours_Å": "N 1.90, N 1.91, Si 2.23, Si 2.31", "guest's_Bader_charge_e": 0.1, "cell's_moment_μB": 1.0, "atoms_within_3.6_Å_of_the_guest_xyz": "N -1.32 1.03 -0.88; N 1.09 -1.40 0.70; Si -0.84 -1.61 1.29; Si -1.42 -0.74 -1.66; N 1.96 1.73 1.05; Si 1.86 -2.07 -0.72; Si -2.31 1.84 0.33; N 1.91 -1.06 -2.17; N -1.91 1.40 1.99; N -0.62 -2.28 -2.00; Si 1.88 -1.17 2.26; N -2.49 -1.94 0.69; N 1.10 0.12 3.05; N 2.25 1.69 -1.67; N -0.75 -0.19 -3.20; Si -1.27 2.12 -2.27; N -1.12 -1.15 2.96; Si 1.53 1.70 2.62"}}}, "0": {"mean_from_its_crystal_eV": {"r²SCAN": 0.99, "r²SCAN+rVV10": 0.92, "PBEsol": 1.07}, "mean_from_the_free_atom_eV": {"r²SCAN": -3.6, "r²SCAN+rVV10": -3.93, "PBEsol": -4.39, "HSE06": -2.7, "DD-PBE0": -2.74}, "r²SCAN_lowest_sites": {"cell 1": {"from_its_crystal_eV": 1.58, "film's_bonds_changed": {"broken": {"Si–N": 1}}, "neighbours_Å": "N 2.07, N 2.22, Si 2.32, N 2.46, N 2.54", "guest's_Bader_charge_e": 0.63, "cell's_moment_μB": 2.0, "guest's_Hirshfeld_moment_μB": 1.47, "highest_filled_level": {"over_the_film's_valence_edge_eV": 0.21, "share_on_the_guest": 0.27}, "lowest_empty_level": {"over_the_film's_valence_edge_eV": 1.6, "share_on_the_guest": 0.65}, "atoms_within_3.6_Å_of_the_guest_xyz": "N 0.25 1.77 1.06; N 1.24 1.22 -1.38; Si -2.22 0.62 -0.26; N 0.51 -0.61 2.32; N 1.89 -1.69 0.12; Si 1.32 0.92 2.22; Si 0.99 2.62 -0.30; Si 1.01 -2.13 1.62; N -1.80 1.73 -1.51; N -0.49 -2.83 1.17; Si -1.32 2.09 1.94; Si 0.90 0.82 -3.10; N 2.86 0.44 1.67; N -2.69 1.90 0.95; N -0.70 0.27 -3.43; Si 3.39 -0.87 0.57; N -1.94 -2.65 -1.41"}, "cell 2": {"from_its_crystal_eV": 0.93, "film's_bonds_changed": {"broken": {"Si–N": 2}}, "neighbours_Å": "N 1.85, N 2.07, N 2.08, Si 2.13, Si 2.25", "guest's_Bader_charge_e": -0.09, "cell's_moment_μB": 0, "highest_filled_level": {"over_the_film's_valence_edge_eV": 0.08, "share_on_the_guest": 0.43}, "lowest_empty_level": {"over_the_film's_valence_edge_eV": 2.64, "share_on_the_guest": 0.37}, "atoms_within_3.6_Å_of_the_guest_xyz": "N -1.32 1.22 0.43; N 1.62 1.18 -0.53; N 0.36 -2.01 -0.43; Si -1.37 -1.61 -0.30; Si -0.93 0.14 -2.04; Si 1.38 -1.49 -1.85; N 1.48 0.74 2.19; N 0.43 -0.51 -2.91; Si -1.41 2.55 -0.64; N -2.06 -1.16 -1.83; Si -2.30 0.88 1.74; N -1.30 1.79 -2.20; Si 1.47 2.78 -0.04; Si 1.11 -2.84 1.00; Si 3.14 0.51 -0.77; N 0.10 -2.40 2.32; N 2.54 -1.91 1.16; Si 2.79 -0.34 1.89; Si 0.26 0.67 3.41; N -2.31 -2.47 0.87; N -1.43 0.56 3.19; N 3.03 -1.04 -1.56; N -0.08 3.56 -0.26"}, "cell 3": {"from_its_crystal_eV": 1.09, "film's_bonds_changed": "none", "neighbours_Å": "N 1.88, N 1.88, Si 2.19, N 2.25", "guest's_Bader_charge_e": 0.12, "cell's_moment_μB": 0, "highest_filled_level": {"over_the_film's_valence_edge_eV": 0.87, "share_on_the_guest": 0.66}, "atoms_within_3.6_Å_of_the_guest_xyz": "N -0.29 -1.81 -0.39; N 0.34 1.63 0.88; Si -1.61 0.73 1.28; N 1.57 0.85 -1.38; Si 0.60 2.21 -0.73; Si -1.60 -1.96 0.63; Si 1.70 0.99 1.75; N -2.70 -0.68 0.93; N 1.00 -0.17 2.82; Si 0.99 -2.88 -0.02; N 2.96 0.22 0.86; N 1.92 -2.31 1.38; Si 0.76 -1.86 2.66; N -0.86 -2.33 2.23; Si 3.23 0.65 -0.80; N -0.81 2.97 -1.43; N -2.55 2.11 0.79; Si 1.74 0.43 -3.04"}, "cell 4": {"from_its_crystal_eV": 0.38, "film's_bonds_changed": {"broken": {"Si–N": 2}, "made": {"Si–N": 1}}, "neighbours_Å": "N 1.99, N 2.02, Si 2.18, N 2.28, N 2.53", "guest's_Bader_charge_e": 0.25, "cell's_moment_μB": 0, "highest_filled_level": {"over_the_film's_valence_edge_eV": 1.0, "share_on_the_guest": 0.73}, "lowest_empty_level": {"over_the_film's_valence_edge_eV": 2.78, "share_on_the_guest": 0.45}, "atoms_within_3.6_Å_of_the_guest_xyz": "N 0.05 -1.01 1.71; N 0.19 1.04 -1.72; Si -1.95 0.95 0.24; N 1.86 1.27 0.34; N 1.11 -2.23 -0.47; Si 1.00 2.35 -0.72; Si 0.38 -2.53 1.07; N -1.43 1.75 1.69; Si 1.24 -0.01 -2.71; N -2.15 2.16 -0.98; Si -1.27 1.82 -2.42; Si 0.88 -0.56 3.12; Si 0.37 -2.77 -1.93; Si 2.21 1.78 1.92; N 2.83 0.02 -2.00; N -0.03 3.52 0.01; Si 3.16 1.27 -0.88; N 0.62 -1.59 -3.13; N -3.56 0.24 0.42"}}}, "+1": {"mean_from_its_crystal_eV": {"r²SCAN": 1.31, "r²SCAN+rVV10": 1.22, "PBEsol": 1.43}, "mean_from_the_free_atom_eV": {"r²SCAN": -3.28, "r²SCAN+rVV10": -3.63, "PBEsol": -4.03, "HSE06": -2.92, "DD-PBE0": -2.94}, "r²SCAN_lowest_sites": {"cell 1": {"from_its_crystal_eV": 2.0, "charge_correction_in_that_eV": 0.21, "film's_bonds_changed": "none", "neighbours_Å": "N 2.02, N 2.05, N 2.12", "guest's_Bader_charge_e": 0.66, "cell's_moment_μB": 1.0, "guest's_Hirshfeld_moment_μB": 0.91, "highest_filled_level": {"over_the_film's_valence_edge_eV": 0.82, "share_on_the_guest": 0.86}, "lowest_empty_level": {"over_the_film's_valence_edge_eV": 2.3, "share_on_the_guest": 0.78}, "atoms_within_3.6_Å_of_the_guest_xyz": "N 0.25 -0.06 2.01; N -1.41 0.59 -1.36; N 1.34 -0.63 -1.52; Si 1.82 0.86 1.79; N -0.88 -2.27 -1.18; N -1.91 1.49 1.33; Si -2.64 1.05 -0.19; N 2.65 1.11 0.27; Si -2.17 -1.06 -1.59; Si -1.25 0.66 2.67; Si 0.78 -2.24 -1.87; Si 2.98 -0.14 -0.88; Si -0.87 1.88 -2.46; Si 0.54 -1.55 2.92; Si 1.66 0.33 -3.02; N -3.44 -0.50 -0.42"}, "cell 2": {"from_its_crystal_eV": 1.11, "charge_correction_in_that_eV": 0.03, "film's_bonds_changed": {"broken": {"Si–N": 3}, "made": {"Si–N": 3}}, "neighbours_Å": "N 1.93, N 1.97, N 2.03", "guest's_Bader_charge_e": 0.66, "cell's_moment_μB": 1.0, "guest's_Hirshfeld_moment_μB": 0.9, "highest_filled_level": {"over_the_film's_valence_edge_eV": 1.6, "share_on_the_guest": 0.85}, "lowest_empty_level": {"over_the_film's_valence_edge_eV": 3.25, "share_on_the_guest": 0.64}, "atoms_within_3.6_Å_of_the_guest_xyz": "N -0.50 0.50 -1.79; N -0.80 -0.84 1.59; N 2.00 0.17 0.31; N -1.97 -1.69 -1.05; Si 1.94 1.83 0.98; Si -1.95 -0.26 -2.08; Si 0.46 1.75 -2.22; N 0.41 2.65 1.05; N 0.23 -3.01 0.09; Si -0.93 -2.58 1.31; Si -0.53 -2.64 -1.41; Si 2.93 0.22 -1.20; Si 2.62 -1.10 1.57; Si -2.18 -0.24 2.45; N 2.10 1.16 -2.36; N 1.63 -0.81 2.92; Si -0.72 2.43 2.36; Si -0.07 -1.25 3.25; N -2.10 1.45 2.43"}, "cell 3": {"from_its_crystal_eV": 1.31, "charge_correction_in_that_eV": 0.23, "film's_bonds_changed": "none", "neighbours_Å": "N 1.89, N 1.98, N 2.25, Si 2.39", "guest's_Bader_charge_e": 0.62, "cell's_moment_μB": 1.0, "guest's_Hirshfeld_moment_μB": 0.9, "highest_filled_level": {"over_the_film's_valence_edge_eV": 0.42, "share_on_the_guest": 0.83}, "lowest_empty_level": {"over_the_film's_valence_edge_eV": 2.54, "share_on_the_guest": 0.75}, "atoms_within_3.6_Å_of_the_guest_xyz": "N -0.32 -1.39 1.23; N 1.47 1.31 0.21; N 0.14 1.32 -1.82; Si 1.81 0.67 -1.41; Si 0.40 2.52 0.91; Si -1.23 0.78 -2.57; N -0.01 1.73 2.43; N -0.32 -2.17 -2.09; N 1.98 -0.89 -2.23; Si 0.91 -2.52 1.59; Si -1.66 -1.56 2.20; N 1.57 -2.79 -0.04; N -2.45 -0.37 -2.15; Si 3.09 1.06 0.84; Si 2.73 -1.81 -0.90; N 3.42 -0.29 -0.27; N -0.98 3.32 0.19; Si 0.62 -1.25 -3.22; N -2.61 -0.13 2.44"}, "cell 4": {"from_its_crystal_eV": 0.83, "charge_correction_in_that_eV": 0.22, "film's_bonds_changed": {"broken": {"Si–N": 2}, "made": {"Si–N": 1}}, "neighbours_Å": "N 1.97, N 1.99, N 2.05, Si 2.15, N 2.24", "guest's_Bader_charge_e": 0.53, "cell's_moment_μB": 1.0, "guest's_Hirshfeld_moment_μB": 0.86, "highest_filled_level": {"over_the_film's_valence_edge_eV": -0.14, "share_on_the_guest": 0.33}, "lowest_empty_level": {"over_the_film's_valence_edge_eV": 1.82, "share_on_the_guest": 0.65}, "atoms_within_3.6_Å_of_the_guest_xyz": "N 0.25 1.92 -0.36; N 0.84 -1.66 0.70; N -1.62 -0.38 1.20; Si 1.28 -0.45 1.66; N 0.23 0.10 -2.22; Si 1.16 1.48 -1.86; Si 0.39 -2.74 -0.44; Si -1.42 2.35 -0.74; Si -2.41 -1.59 0.27; N -1.31 -2.51 -0.76; N -2.36 1.22 -1.57; Si -1.47 -0.03 2.83; N 0.32 -0.03 3.19; Si 0.93 2.94 0.96; Si 1.22 -1.10 -2.97; N 2.79 1.33 -1.42; N 1.17 -2.55 -1.99; N 2.98 -0.25 1.90; N 1.75 2.11 2.26; N -2.16 2.73 0.70; Si -1.86 0.40 -3.04"}}}, "+2": {"mean_from_its_crystal_eV": {"r²SCAN": 2.3, "r²SCAN+rVV10": 2.2, "PBEsol": 2.62}, "mean_from_the_free_atom_eV": {"r²SCAN": -2.29, "r²SCAN+rVV10": -2.65, "PBEsol": -2.84, "HSE06": -2.18, "DD-PBE0": -2.18}, "r²SCAN_lowest_sites": {"cell 1": {"charge_correction_in_that_eV": 0.86, "film's_bonds_changed": "none", "neighbours_Å": "N 2.02, N 2.08, N 2.09, N 2.17", "guest's_Bader_charge_e": 1.09, "cell's_moment_μB": 2.0, "guest's_Hirshfeld_moment_μB": 1.59, "lowest_empty_level": {"over_the_film's_valence_edge_eV": -0.02, "share_on_the_guest": 0.77}, "atoms_within_3.6_Å_of_the_guest_xyz": "N 1.38 -0.24 -1.46; N 0.28 0.38 2.03; N -1.34 1.02 -1.23; N -0.81 -1.74 -1.01; Si -2.17 -0.59 -1.54; Si 0.85 -1.86 -1.84; Si 1.87 1.32 1.90; Si -2.60 1.51 -0.08; N 2.59 1.54 0.33; N -1.88 1.95 1.42; Si 3.02 0.30 -0.81; Si -1.21 1.12 2.76; Si 0.59 -1.09 3.00; N 1.26 -2.38 1.99; N -3.40 -0.05 -0.35; Si -0.82 2.34 -2.36; Si 1.69 0.77 -2.96"}, "cell 2": {"from_its_crystal_eV": 1.72, "charge_correction_in_that_eV": 0.46, "film's_bonds_changed": {"broken": {"Si–N": 3}, "made": {"Si–N": 3}}, "neighbours_Å": "N 1.90, N 1.94, N 2.09, N 2.46, N 2.53, Si 2.70", "guest's_Bader_charge_e": 1.07, "cell's_moment_μB": 2.0, "guest's_Hirshfeld_moment_μB": 1.55, "highest_filled_level": {"over_the_film's_valence_edge_eV": -0.81, "share_on_the_guest": 0.17}, "lowest_empty_level": {"over_the_film's_valence_edge_eV": 0.83, "share_on_the_guest": 0.77}, "atoms_within_3.6_Å_of_the_guest_xyz": "N -0.46 0.91 -1.61; N -0.80 -0.47 1.70; N 1.98 0.55 0.39; N -1.90 -1.27 -0.93; N 0.28 -2.51 0.18; Si -0.51 -2.28 -1.35; Si -1.92 0.16 -1.99; Si -0.92 -2.21 1.44; Si 0.49 2.15 -2.14; Si 1.97 2.22 1.07; Si 2.95 0.61 -1.12; Si 2.65 -0.73 1.68; N 0.42 3.00 1.12; Si -2.17 0.15 2.56; N 0.67 -2.03 -2.62; N 2.12 1.54 -2.27; N 1.65 -0.42 3.02; Si -0.04 -0.86 3.36"}, "cell 3": {"from_its_crystal_eV": 2.52, "charge_correction_in_that_eV": 0.72, "film's_bonds_changed": {"broken": {"Si–N": 1}, "made": {"Si–N": 1}}, "neighbours_Å": "N 2.01, N 2.08, N 2.10, N 2.21, N 2.22", "guest's_Bader_charge_e": 1.08, "cell's_moment_μB": 2.0, "guest's_Hirshfeld_moment_μB": 1.52, "lowest_empty_level": {"over_the_film's_valence_edge_eV": 0.73, "share_on_the_guest": 0.72}, "atoms_within_3.6_Å_of_the_guest_xyz": "N 0.33 1.74 -0.96; N -1.55 -1.10 -0.85; N -1.63 0.96 0.92; N 1.76 0.83 1.06; N 1.42 -1.70 -0.15; Si 0.93 2.33 0.49; Si -2.55 -0.35 0.32; Si 2.66 -0.39 0.11; N 0.35 -0.77 -2.71; Si 1.07 -2.11 -1.89; Si -1.41 -0.91 -2.69; Si -1.89 2.60 0.40; Si -1.28 1.50 2.65; Si -1.58 -2.82 -0.69; N -0.47 2.93 1.57; N 0.22 0.83 3.28; N -2.84 -1.22 1.71; Si -0.35 2.88 -2.03; Si 1.89 0.94 2.85"}, "cell 4": {"from_its_crystal_eV": 1.64, "charge_correction_in_that_eV": 0.75, "film's_bonds_changed": {"broken": {"Si–N": 1}, "made": {"Si–N": 1}}, "neighbours_Å": "N 1.99, N 2.02, N 2.09, N 2.10, N 2.47", "guest's_Bader_charge_e": 1.08, "cell's_moment_μB": 2.0, "guest's_Hirshfeld_moment_μB": 1.53, "highest_filled_level": {"over_the_film's_valence_edge_eV": -0.72, "share_on_the_guest": 0.26}, "lowest_empty_level": {"over_the_film's_valence_edge_eV": 1.23, "share_on_the_guest": 0.76}, "atoms_within_3.6_Å_of_the_guest_xyz": "N 1.21 -1.30 0.88; N -1.30 -0.27 1.52; N 0.61 0.25 -1.98; N 0.65 2.00 -0.05; N -0.89 -2.25 -0.48; Si -2.08 -1.46 0.58; N -1.91 1.31 -1.26; Si 0.82 -2.55 -0.14; Si -1.00 2.49 -0.45; Si 1.54 1.62 -1.58; Si 1.76 -0.93 2.35; Si -1.47 0.56 -2.78; Si 1.62 -0.97 -2.68; Si -1.08 0.13 3.13; N 1.57 -2.41 -1.70; N -3.31 -0.90 -0.48; N -1.77 2.87 0.97; N 0.70 0.13 3.49; Si 1.32 3.07 1.24"}}}}, "charges_with_no_value": {"+3": "In r²SCAN a hole lies in the film, or in a new bond between its anions, in most or all of the cells."}, "doubts": ["Some of these results are doubtful; see the notes after them."], "notes_on_the_results": {"doubts": ["At charge −1 in cell 1, the guest binds to or undoes a flaw of the cell's own (N with 4 bonds), which may hold some of the charge, and may be rarer in a real film.", "At charge −1 in cell 2, the guest binds to or undoes a flaw of the cell's own (N with 2 bonds, N with 4 bonds), which may hold some of the charge, and may be rarer in a real film.", "At charge −1 in cell 3, in PBEsol, an electron lies in the film, away from the guest.", "At charge −1 in cell 3, in r²SCAN, r²SCAN+rVV10, HSE06 and DD-PBE0, much of the spin lies in the film, away from the guest.", "At charge −1 in cell 3, the guest binds to or undoes a flaw of the cell's own (N with 2 bonds, N with 4 bonds), which may hold some of the charge, and may be rarer in a real film.", "At charge −1 in cell 4, in r²SCAN, r²SCAN+rVV10, PBEsol, HSE06 and DD-PBE0, much of the spin lies in the film, away from the guest.", "At charge −1 in cell 4, the guest binds to or undoes a flaw of the cell's own (N with 4 bonds, Si with 5 bonds), which may hold some of the charge, and may be rarer in a real film.", "At charge 0 in cell 1, the guest binds to or undoes a flaw of the cell's own (N with 4 bonds), which may hold some of the charge, and may be rarer in a real film.", "At charge 0 in cell 2, the guest binds to or undoes a flaw of the cell's own (N with 2 bonds, N with 4 bonds), which may hold some of the charge, and may be rarer in a real film.", "At charge 0 in cell 3, the guest binds to or undoes a flaw of the cell's own (N with 2 bonds), which may hold some of the charge, and may be rarer in a real film.", "At charge 0 in cell 4, the guest binds to or undoes a flaw of the cell's own (N with 2 bonds, N with 4 bonds), which may hold some of the charge, and may be rarer in a real film.", "At charge 0, the cells' sites rank quite differently in PBEsol than in r²SCAN, so the mean there is probably too high, and its levels unsure.", "At charge +1 in cell 1, the guest binds to or undoes a flaw of the cell's own (N with 4 bonds, Si with 5 bonds), which may hold some of the charge, and may be rarer in a real film.", "At charge +1 in cell 2, the guest binds to or undoes a flaw of the cell's own (N with 2 bonds, N with 4 bonds), which may hold some of the charge, and may be rarer in a real film.", "At charge +1 in cell 3, the guest binds to or undoes a flaw of the cell's own (N with 2 bonds, N with 4 bonds, Si with 5 bonds), which may hold some of the charge, and may be rarer in a real film.", "At charge +1 in cell 4, the guest binds to or undoes a flaw of the cell's own (N with 2 bonds, N with 4 bonds, Si with 5 bonds), which may hold some of the charge, and may be rarer in a real film.", "At charge +2 in cell 2, the guest binds to or undoes a flaw of the cell's own (N with 2 bonds, N with 4 bonds), which may hold some of the charge, and may be rarer in a real film.", "At charge +2 in cell 3, the guest binds to or undoes a flaw of the cell's own (N with 2 bonds), which may hold some of the charge, and may be rarer in a real film.", "At charge +2 in cell 4, the guest binds to or undoes a flaw of the cell's own (N with 2 bonds, Si with 5 bonds), which may hold some of the charge, and may be rarer in a real film."]}, "run_times": ["the guest's starting places, by geometry alone, 4 runs: 11 to 13 s each on 4 vCPUs (AMD EPYC).", "relaxations with a learned potential, and not DFT, 40 runs (113 atoms): 3 to 30 s each on one shared H100.", "relaxations at each charge, in r²SCAN at the searches' cutoff, in our DFT code, 4 runs (113 atoms): 142 to 180 s each on one H200.", "relaxations at each charge, in r²SCAN at the searches' cutoff, in our DFT code, 9 runs (113 atoms): 74 to 596 s each on 4 vCPUs (AMD EPYC, AMD EPYC 9755).", "single points in r²SCAN, then r²SCAN+rVV10, then PBEsol, with the search for lower states, in our DFT code, 20 runs (112 to 113 atoms): 47 to 311 s each on 8 vCPUs (AMD EPYC, AMD EPYC 9755, Intel Xeon).", "single points in HSE06, then DD-PBE0, with the search for lower states, in our DFT code, 18 runs (112 to 113 atoms): 13 to 35 s each on one H200.", "relaxations of the film with the guest taken out, in r²SCAN at the searches' cutoff, in our DFT code, 6 runs (112 atoms): 78 to 287 s each on 4 vCPUs (AMD EPYC, AMD EPYC 9755).", "single points in r²SCAN, with the search for lower states, in our DFT code, 5 runs (112 atoms): 28 to 108 s each on 8 vCPUs (AMD EPYC, AMD EPYC 9755).", "single points in HSE06, then DD-PBE0, with the search for lower states, in our DFT code, 2 runs (113 atoms): 27 to 32 s each on one H100.", "the free atom in r²SCAN, in our DFT code (1 atoms): 366 s on 8 vCPUs (AMD EPYC).", "the free atom in r²SCAN+rVV10, in our DFT code (1 atoms): 402 s on 8 vCPUs (AMD EPYC).", "the free atom in PBEsol, in our DFT code (1 atoms): 344 s on 8 vCPUs (AMD EPYC).", "the free atom in HSE06, in our DFT code (1 atoms): 171 s on 8 vCPUs (AMD EPYC).", "the free atom in DD-PBE0, in our DFT code (1 atoms): 224 s on 8 vCPUs (AMD EPYC).", "the guest's own crystal, relaxed in r²SCAN, in our DFT code (1 atoms): 9 s on 8 vCPUs (AMD EPYC).", "the guest's own crystal, relaxed in r²SCAN+rVV10, in our DFT code (1 atoms): 8 s on 8 vCPUs (AMD EPYC).", "the guest's own crystal, relaxed in PBEsol, in our DFT code (1 atoms): 8 s on 8 vCPUs (AMD EPYC)."]}